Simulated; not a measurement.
{"conductor": "Cu (fcc)", "boundary": "Σ9 (114)[1-10] symmetric tilt boundary", "disorientation_deg": 38.9, "guest": "Ag", "series": ["The resistance that guests add to the Σ9 (114)[1-10] symmetric tilt boundary of Cu (fcc)", "The resistance that Ag adds to conductors' grain boundaries"], "method": "Landauer transmission at zero bias between two semi-infinite perfect crystals, from plane-wave PAW DFT in our DFT code, in r²SCAN, PBEsol and LAK (the meta-GGA of Lebeda, Aschebrock and Kümmel), all on one structure. The junction's potential comes from a slab of 128 atoms, with about 15 Å or more of each crystal, k-points that span 38 Å or more, a Gaussian smearing of 0.1 eV and no search for lower electronic states. Each crystal's potential comes from a bulk run of its own. The plane waves fade out smoothly around 450 eV in r²SCAN, 360 eV in PBEsol and 570 eV in LAK. The conductance per area, G, is averaged over the electrons' energies at 300 K, with the atoms at rest, and is summed over 2,547 inequivalent k-points in r²SCAN, which the program refined. With G₁ and G₂ the perfect crystals' ballistic conductances, the specific resistance is 1/G − (1/G₁ + 1/G₂)/2, a formula that takes the arriving electrons' directions to be randomised. 1 fΩ m² is 10⁻¹⁵ Ω m². Those sizes and methods are of the cell with 3.69 guests per nm². The clean boundary has the same cutoffs, in its own repeat.", "structure_found_by": "The clean boundary is flat, ordered and at 0 K. 12,279 trials on interatomic potentials, ranked by the learned potential PET-MAD, proposed its forms. r²SCAN relaxed the best in a periodic bicrystal, whose boundaries are about 11 Å apart, and this is the lowest that ended soundly, or the simplest that ties with it. It was then set between two perfect crystals at r²SCAN's lattice, which were held at the offset of that bicrystal's grains, and r²SCAN relaxed the 24 Å between them again, in a slab with about 7 Å or more of each. At 0.92 guests per nm², a learned potential proposed the guest's sites, r²SCAN relaxed 7 of them, and the lowest sound one was taken. Each denser cell starts from that site in a smaller repeat, with no new search, so it needn't be the lowest form at its coverage, and whether it would form wasn't calculated. Every cell was relaxed as a bicrystal with guests at one of its two boundaries, whose grains could part and slide, and then between perfect crystals as the clean one was. The guests are an ordered array, and not a random one. The dilute guest had no moment over 0.1 μB, so no cell has spin.", "tests": "On 15 ordered grain boundaries in 11 conductors, 25 Å of each crystal in the slab changed the resistance by at most 0.5%. Relaxing a region about 10 Å thicker around each of those boundaries changed its resistance by at most 2%. As a second code, SIESTA with TBtrans repeated 200 of our smaller ordered boundaries in PBEsol, on the same structures and by the same formula. Of those, 95 had a guest, and 183 were drawn at random. It gave no result on 2 more. Our DFT code's whole resistance differed from SIESTA's by a median 1.3%, and by at most 20%. In seven null tests, in which the guest was the host's own atom in a shaken supercell, the resistance came within 1.5% of the clean boundary's, and our margin for a real change is twice that. Without the refined run, what the guests add in the main method moved by a median 0.2% of the clean boundary's resistance, and by at most 3%, in 51 cells of 19 cases. A null test at copper's coherent twin was then 3.6% off, so without that run the margin is 7% at a boundary that reflects under a tenth.", "lab_check": "We found no usable measurement of what a known amount of an impurity adds to a boundary's resistance. On elemental metals' clean boundaries this method missed its lab check, as in earlier studies, since real polycrystals resisted up to several times as much.", "doubts": ["Some of these results are doubtful; see the notes after them."], "the_dilute_site": {"about": "In r²SCAN, PBEsol and RPBE, on r²SCAN's structures, scaled to each method's lattice, at a fixed length and at 0 K. A negative energy favours the boundary over the guest's lowest site in the bulk. In 20 tests, twice the area moved such an energy by about 0.04 eV on average (3 to 6% of the mean size), and by 0.2 eV at most. The lab check above isn't of these energies.", "sort": "in place of Cu", "distance_from_the_boundary's_plane_A": 1.99, "segregation_energy_eV": {"r²SCAN": -0.5, "PBEsol": -0.48, "RPBE": -0.41}}, "by_coverage": [{"guests_per_nm2": 0.92, "guests'_spacing_along_their_rows_and_between_those_A": [10.1, 10.7], "doubts": ["Some of these results are doubtful; see the notes after them."], "results": {"r²SCAN": {"specific_resistance_fOhm_m2": 0.121, "conductance_per_fOhm_m2": 0.9961, "perfect_crystal's_ballistic_conductance_per_fOhm_m2": 1.13, "percent_of_channels_reflected": 12.0, "program's_estimate_of_the_k_sum's_error_in_the_conductance_percent": 0.3}, "PBEsol": {"specific_resistance_fOhm_m2": 0.121, "conductance_per_fOhm_m2": 0.9985, "perfect_crystal's_ballistic_conductance_per_fOhm_m2": 1.14, "percent_of_channels_reflected": 12.1, "program's_estimate_of_the_k_sum's_error_in_the_conductance_percent": 0.2}, "LAK": {"specific_resistance_fOhm_m2": 0.126, "conductance_per_fOhm_m2": 0.9894, "perfect_crystal's_ballistic_conductance_per_fOhm_m2": 1.13, "percent_of_channels_reflected": 12.5, "program's_estimate_of_the_k_sum's_error_in_the_conductance_percent": 0.3}}, "clean_boundary's_specific_resistance_fOhm_m2": {"r²SCAN": 0.118, "PBEsol": 0.118, "LAK": 0.122}, "added_resistance_fOhm_m2": {"r²SCAN": 0.003, "PBEsol": 0.003, "LAK": 0.004}, "added_as_percent_of_the_clean": {"r²SCAN": 3, "PBEsol": 3, "LAK": 3}, "agreement": "The change is within our margin of 3% in some of the methods.", "in_r²SCAN": {"guest's_neighbours_within_1.25_times_its_shortest_bonds_A": {"Cu": [2.6, 2.6, 2.67, 2.7, 2.71, 2.71, 2.71, 2.71, 2.73, 2.75, 2.75, 2.75, 2.75]}, "widening_over_the_clean_boundary_A": 0.04, "grains'_slide_from_the_start_A": 0.0, "largest_change_in_a_distance_under_3.5_A_from_the_start_A": 0.02, "guest's_Bader_charge_e": -0.11}, "notes_on_the_results": {"doubts": ["In r²SCAN and PBEsol and LAK this cell or the clean one lacks the second, refined self-consistent run, so their difference is less sure."]}}, {"guests_per_nm2": 3.69, "guests'_spacing_along_their_rows_and_between_those_A": [2.5, 10.7], "doubts": ["Some of these results are doubtful; see the notes after them."], "results": {"r²SCAN": {"specific_resistance_fOhm_m2": 0.134, "conductance_per_fOhm_m2": 0.984, "perfect_crystal's_ballistic_conductance_per_fOhm_m2": 1.13, "percent_of_channels_reflected": 13.1, "program's_estimate_of_the_k_sum's_error_in_the_conductance_percent": 0.2}, "PBEsol": {"specific_resistance_fOhm_m2": 0.133, "conductance_per_fOhm_m2": 0.9869, "perfect_crystal's_ballistic_conductance_per_fOhm_m2": 1.14, "percent_of_channels_reflected": 13.1, "program's_estimate_of_the_k_sum's_error_in_the_conductance_percent": 0.2}, "LAK": {"specific_resistance_fOhm_m2": 0.139, "conductance_per_fOhm_m2": 0.9764, "perfect_crystal's_ballistic_conductance_per_fOhm_m2": 1.13, "percent_of_channels_reflected": 13.6, "program's_estimate_of_the_k_sum's_error_in_the_conductance_percent": 0.1}}, "clean_boundary's_specific_resistance_fOhm_m2": {"r²SCAN": 0.118, "PBEsol": 0.118, "LAK": 0.122}, "added_resistance_fOhm_m2": {"r²SCAN": 0.016, "PBEsol": 0.015, "LAK": 0.017}, "added_as_percent_of_the_clean": {"r²SCAN": 13, "PBEsol": 13, "LAK": 14}, "agreement": "All 3 methods with a value have it raise the resistance, by 13% to 14%.", "in_r²SCAN": {"guest's_neighbours_within_1.25_times_its_shortest_bonds_A": {"Ag": [2.53, 2.53], "Cu": [2.66, 2.67, 2.71, 2.77, 2.77, 2.78, 2.78, 2.82, 2.82, 2.87, 2.87]}, "widening_over_the_clean_boundary_A": 0.18, "grains'_slide_from_the_start_A": 0.02, "largest_change_in_a_distance_under_3.5_A_from_the_start_A": 0.24, "guest's_Bader_charge_e": -0.05}, "notes_on_the_results": {"doubts": ["In r²SCAN and PBEsol and LAK this cell or the clean one lacks the second, refined self-consistent run, so their difference is less sure."]}}], "the_boundary": {"about": "In r²SCAN, for the clean boundary in the periodic bicrystal. A bond joins atoms within 3.05 Å. An atom is disturbed if its neighbours lie, as a root mean square, over a tenth of the shortest bond from their places in either grain. The grains are distorted even in their middles, so the bicrystal's two boundaries interact. ", "lattice_constants_A": [3.576, 3.576, 3.576], "energy_J_m2": 0.664, "excess_volume_A3_per_A2": 0.12, "repeat's_area_A2": 27.1, "the_boundary's_plane_is": "a glide plane", "disturbed_atoms_per_nm2": 51.6, "net_bonds_missing_per_nm2": 7.4, "shortest_distances_A": {"bicrystal": {"Cu–Cu": 2.41}, "bulk": {"Cu–Cu": 2.53}}}, "structure_at_3.69_guests_per_nm2": {"guest's_place_among_the_atoms_between_counted_from_0": 23, "repeat_in_the_plane_A": [[2.5284, 0.0, 0.0], [0.0, 10.727, 0.0]], "lower_crystal": {"fills_the_heights_below_A": -0.381, "vectors_A": [[-2.5284, 0.0, 0.0], [0.0, -10.727, 0.0], [1.2642, -4.1716, 0.4214]], "atoms_A": [["Cu", 1.898, 8.039, 5.729]]}, "atoms_between_A": [["Cu", 1.898, 2.085, -0.17], ["Cu", 0.634, 8.634, 0.241], ["Cu", 1.898, 4.467, 0.679], ["Cu", 0.634, 0.297, 1.083], ["Cu", 1.898, 6.846, 1.507], ["Cu", 0.634, 2.685, 1.94], ["Cu", 1.898, 9.227, 2.329], ["Cu", 0.634, 5.07, 2.791], ["Cu", 1.898, 0.891, 3.179], ["Cu", 0.634, 7.442, 3.612], ["Cu", 1.898, 3.294, 4.053], ["Cu", 0.634, 9.812, 4.413], ["Cu", 1.898, 5.678, 4.912], ["Cu", 0.634, 1.493, 5.263], ["Cu", 1.898, 8.024, 5.731], ["Cu", 0.634, 3.915, 6.166], ["Cu", 1.898, 10.405, 6.471], ["Cu", 0.634, 6.254, 7.069], ["Cu", 1.898, 2.116, 7.328], ["Cu", 0.634, 8.635, 7.83], ["Cu", 1.898, 4.437, 8.342], ["Cu", 0.634, 0.321, 8.49], ["Cu", 0.634, 2.548, 9.455], ["Ag", 1.898, 6.828, 9.524], ["Cu", 1.898, 9.462, 9.881], ["Cu", 0.634, 4.626, 10.635], ["Cu", 0.634, 0.604, 10.941], ["Cu", 0.634, 8.302, 11.632], ["Cu", 1.898, 2.59, 11.694], ["Cu", 1.899, 6.158, 12.153], ["Cu", 1.898, 10.284, 12.733], ["Cu", 0.634, 4.141, 13.141], ["Cu", 0.634, 1.561, 13.732], ["Cu", 1.898, 8.043, 13.751], ["Cu", 1.898, 5.739, 14.563], ["Cu", 0.634, 9.912, 14.859], ["Cu", 1.898, 3.309, 15.178], ["Cu", 0.634, 7.51, 15.81], ["Cu", 1.898, 0.988, 15.994], ["Cu", 0.634, 5.076, 16.584], ["Cu", 1.898, 9.32, 16.961], ["Cu", 0.634, 2.723, 17.33], ["Cu", 1.898, 6.879, 17.848], ["Cu", 0.634, 0.371, 18.159], ["Cu", 1.898, 4.489, 18.661], ["Cu", 0.634, 8.691, 19.048], ["Cu", 1.898, 2.123, 19.46], ["Cu", 0.634, 6.284, 19.922], ["Cu", 1.898, 10.474, 20.285], ["Cu", 0.634, 3.897, 20.752], ["Cu", 1.898, 8.082, 21.152], ["Cu", 0.634, 1.516, 21.571], ["Cu", 1.898, 5.688, 22.008], ["Cu", 0.634, 9.863, 22.401], ["Cu", 1.898, 3.295, 22.841], ["Cu", 0.634, 7.477, 23.257]], "upper_crystal": {"fills_the_heights_above_A": 23.464, "vectors_A": [[2.5284, 0.0, 0.0], [0.0, 10.727, 0.0], [-1.2642, 4.1716, 0.4214]], "atoms_A": [["Cu", 0.634, 2.699, 17.354]]}}, "notes_on_the_results": {"doubts": ["Few or none of the search's random starts led straight to this form, so a lower one may well exist."]}, "run_times": ["r²SCAN relaxation between two leads, in our DFT code (90 atoms): 10 s on one H200.", "r²SCAN relaxation of a bicrystal and its third vector, in our DFT code (216 atoms): 18 s on one H100.", "r²SCAN relaxation of a bicrystal and its third vector, in our DFT code (216 atoms): 149 s on 32 vCPUs (Intel Xeon).", "r²SCAN relaxation between two leads, in our DFT code (360 atoms): 45 s on one H100.", "r²SCAN transmission in our DFT code, 2 runs (128 to 512 atoms): 85 to 1,367 s each on one H100.", "PBEsol transmission in our DFT code, 2 runs (128 to 512 atoms): 89 to 1,340 s each on one H100.", "LAK transmission in our DFT code, 2 runs (128 to 512 atoms): 95 to 4,851 s each on one H100.", "r²SCAN relaxation of a bicrystal and its third vector, in our DFT code, 2 runs (54 atoms): 28 to 75 s each on 16 vCPUs (AMD EPYC, AMD EPYC 9755).", "r²SCAN relaxation between two leads, in our DFT code (90 atoms): 173 s on 32 vCPUs (AMD EPYC 9755).", "r²SCAN transmission in our DFT code (128 atoms): 5,941 s on 32 vCPUs (Intel Xeon).", "PBEsol transmission in our DFT code (128 atoms): 9,741 s on 32 vCPUs (Intel Xeon).", "LAK transmission in our DFT code (128 atoms): 2,786 s on 32 vCPUs (AMD EPYC)."]}